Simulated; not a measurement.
{"formula": "Ca3PtAl3", "space_group": "C2/m", "property": "Bader charges", "method": {"name": "r²SCAN, with Bader's analysis of the density", "program": "our DFT code", "known_error": "In our tests on over 100 crystals, our DFT code's and VASP's mean charges of an element differed by 0.01 e in the median, and by about 0.3 e at most, in perchlorates, where our DFT code's match a calculation with all the electrons."}, "notes": ["Sites are numbered by element in the order of the structure's list, and are given only where an element's atoms differ by 0.05 e or more.", "A Bader charge is not an oxidation state: in a salt it's usually smaller, and in an alloy it also counts how the atoms share the space.", "Our own script averages the atoms' charges, and gives any maximum of the density on a bond between two like atoms of a non-metal or metalloid to those atoms.", "Electrons between the atoms, as in an electride, count as an atom's unless the density has a maximum there.", "The values leave out spin–orbit coupling."], "values": {"mean_charges_e": {"Ca": 1.34, "Pt": -3.27, "Al": -0.25}, "charges_of_unlike_sites_e": {"Ca1": 1.36, "Ca2": 1.31, "Ca3": 1.34, "Al1": 1.17, "Al2": -1.34, "Al3": -0.57}, "mean_basin_volumes_Å3": {"Ca": 15.8, "Pt": 40.3, "Al": 28.7}}, "structure": {"cell": {"a": 11.484, "b": 4.139, "c": 15.406, "beta": 108.44}, "sites": [["Ca", "4i", 0.0094, 0, 0.3865], ["Ca", "4i", 0.1162, 0, 0.9213], ["Ca", "4i", 0.2489, 0, 0.2369], ["Pt", "4i", 0.2743, 0, 0.6187], ["Al", "4i", 0.3147, 0, 0.4637], ["Al", "4i", 0.4023, 0, 0.9223], ["Al", "4i", 0.46, 0, 0.7637]], "relaxed_in": "r²SCAN", "starting_structure": "a calculated one from the Alexandria database"}, "ground_state": {"method": "r²SCAN", "program": "our DFT code", "energy_above_hull_meV_per_atom": 65, "magnetic_order": "none"}, "run_times": {"this_property": ["Our DFT code, r²SCAN single point with Bader charges (14 atoms, 288 k-points): 16 s on 16 vCPUs (AMD EPYC)."]}}